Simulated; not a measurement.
{"formula": "RbAg2VBr6", "space_group": "P1", "property": "magnetic ground state among collinear orders", "method": {"name": "r²SCAN+U+rVV10 (U = 1 eV on V)", "program": "dft", "known_error": "On oxides and halides with a U in our tests, it told rightly whether a magnet has a net moment or is an antiferromagnet in 158 of 184, missed measured ordered moments by 0.3 μB on average, and gave an order to 10 of 11 that really have none. Its competing phases and elements may have used any of our builds. Put on one zero, their energies agreed within 0.13 meV per atom in nine of ten, but about one magnetic run in fifty ended in another state."}, "notes": ["The moments are spins alone, and a site's is that within a sphere whose radius is about 0.4 of its atom's shortest bond.", "In our tests on five chlorides and bromides, the gap in r²SCAN with a U was up to 1.5 eV too narrow.", "With a U, an order of the d orbitals can distort a crystal far more than it really does."], "caution": "Some of these results are doubtful; see the notes after them.", "structure": {"cell": {"a": 7.062, "b": 7.128, "c": 7.681, "alpha": 63.48, "beta": 63.62, "gamma": 60.6}, "sites": [["Rb", "1a", 0, 0, 0], ["Ag", "1a", 0.1844, 0.177, 0.446], ["Ag", "1a", 0.7128, 0.7168, 0.8443], ["V", "1a", 0.5231, 0.5298, 0.4081], ["Br", "1a", 0.1487, 0.7425, 0.6337], ["Br", "1a", 0.3719, 0.5201, 0.172], ["Br", "1a", 0.4702, 0.1437, 0.632], ["Br", "1a", 0.5227, 0.9211, 0.1726], ["Br", "1a", 0.749, 0.4614, 0.636], ["Br", "1a", 0.9195, 0.3824, 0.1722]], "relaxed_in": "r²SCAN+U+rVV10 (U = 1 eV on V)", "starting_structure": "a calculated one from the Alexandria database"}, "values": {"magnetic_order": "ferromagnetic", "kind_of_order_is_decided_in_this_method": false, "net_moment_μB_per_formula_unit": 2.0, "magnetisation_T": 0.081, "site_moments_μB": {"V": 1.88}, "list_of_orders": [{"order": "parallel spins", "energy_meV_per_magnetic_atom": 0}, {"order": "spins opposed in none of the V–V pairs at 7.06 Å, all at 7.13 Å and none at 7.68 Å", "energy_meV_per_magnetic_atom": 0.3}, {"order": "spins opposed in all of the V–V pairs at 7.06 Å, all at 7.13 Å and all at 7.68 Å", "energy_meV_per_magnetic_atom": 0.6}, {"order": "spins opposed in all of the V–V pairs at 7.06 Å, all at 7.13 Å and none at 7.68 Å", "energy_meV_per_magnetic_atom": 0.7}]}, "ground_state": {"method": "r²SCAN+U+rVV10", "program": "dft", "energy_above_hull_meV_per_atom": 70}, "notes_on_the_results": {"notes": ["By their coarse meshes of k-points, the list's energies can be several meV off.", "The crystal's relaxation began in space group R3 with 10 atoms in the primitive cell, and didn't keep that symmetry.", "The magnetic order is undecided, since the lowest states are too close to rank with confidence. One of them has opposed spins and no net moment, and the values are for another. The spins lie 7.1 Å or more apart and hardly couple, so they would be paramagnetic at all but the lowest temperatures.", "This is the lowest state found from nine collinear starts. The list's distances and energies, per V, are from rougher runs with fewer k-points, on the structure relaxed from parallel spins. With the full k-points, and relaxed only where that promised a gain, the best other state lies 0.3 meV per V higher. The gap depends on the order: in r²SCAN+U+rVV10 and on the same k-points, another state, with opposed spins and no net moment, has a gap that is 0.07 eV wider. The list leaves out further states, from +0.8 up.", "The electrons with a U may settle in several states, and this is the lowest that a search found in this cell. The orbitals with a U have less symmetry than the starting structure, and the atoms were free to follow. A run that starts from free atoms' orbitals, with high parallel spins, ends instead in a metal. That lies 28 meV per atom above the lowest state that a search of the orbitals finds, with both on a starting guess that a learned potential had relaxed and DFT hadn't."]}}